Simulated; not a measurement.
{"material": "amorphous SiO₂/largely crystalline HfO₂ with an oxide layer of 50% In and 50% Li", "family": "dipole layers between amorphous silica and largely crystalline hafnia", "design": {"dopant": "Li", "codopant": "In", "share": 50}, "added_cations_1e14_per_cm2": {"In": 3.63, "Li": 3.63}, "method": "Learned potentials made this structure. NEP89 quenched the two films, and PET-MAD relaxed them, and then, with every mass set to 25 u, melted the middle of the stack at 5000 K, held it at 3200 K for 4.5 ps, cooled it to 1400 K in 9 ps and then to 100 K, and relaxed it. r²SCAN at 500 eV (PAW, Γ point, dipole correction) then relaxed it for up to 12 steps, towards 0.12 eV/Å. Atoms tagged 0 stayed where the potentials put them, and those tagged 2 moved as one body. The undoped stacks' and crystalline oxides' values were calculated beforehand in the DFT code, with the same PAW files. A threshold shift is the vacuum step of a blank, which is the same stack with a layer of HfO₂, less this stack's.", "check_against_measurements": "This method missed its check: for six elements, differences between mean shifts were 0.32 V off, where 0.25 was allowed and predicting no change gives 0.44. That supports a large change's direction, and not its size. The other quantities are unchecked. No measured shift was compared for In. No measured shift was compared for Li.", "limits": "There is no silicon channel, gate metal or fixed charge, and the layer was put at the interface by hand. The potentials have no explicit long-range electrostatics. PET-MAD's energies favour large dipoles more than r²SCAN's do, so it probably exaggerates differences between layers. The slab's free faces can set its gap. The melt's height is fixed by an assumed volume for each oxide, which the added thickness mostly repeats.", "note": "This is one small glass. Its step scatters from glass to glass by 0.6 to 1.2 V, depending on the layer, so only the mean of many is a prediction. A state's shares are as the DFT code divides it among the atoms, and another division would give other shares.", "zero_of_the_shifts": "The blank only adds HfO₂ to HfO₂, which should shift nothing, yet its vacuum step lies 0.26 ± 0.05 V from that of the stack with no layer, for an unknown cause. So the zero of these shifts is unsure by about that much, and those from the blank were mostly more negative than the measured ones.", "threshold_shift_of_all_cells_V": {"mean": -0.662, "standard_error": 0.074, "cells": 127, "mean_from_the_stack_with_no_layer": -0.394}, "r2SCAN": {"vacuum_step_hafnia_less_silica_eV": 0.19, "slab_gap_eV": 3.452, "highest_filled_state_shares": {"Si": 0.0, "O": 0.95, "Hf": 0.05, "Li": 0.0, "In": 0.0}, "lowest_empty_state_shares": {"Si": 0.1, "O": 0.57, "Hf": 0.04, "Li": 0.03, "In": 0.27}, "threshold_shift_V": -2.272, "largest_force_left_eV_per_angstrom": 0.411, "dopants": {"In": {"effective_coordination_number": 5.13, "oxygen_bond_angstrom": 2.143, "share_of_its_oxygens_on_Si": 0.5, "share_of_its_oxygens_on_Hf": 0.6}, "Li": {"effective_coordination_number": 2.99, "oxygen_bond_angstrom": 1.993, "share_of_its_oxygens_on_Si": 0.46, "share_of_its_oxygens_on_Hf": 0.54}}, "Si_O_Si_bridges": 40, "oxygens_on_one_Si": 16, "O_O_bonds": 0}, "structure_from_the_learned_potentials": {"cell_angstrom": [10.5, 10.5, 28.0], "elements": "Si Si Si O O Si O Si O O O O O Si O Si O Si O O O Si O O Si O O O O O Si Si Si O Si Si O Si O O O O Si O Si O O O O O Si Si O O O Si Si O O O Si O O Si O O O O O O O O Hf O O O Hf O O O O O O O O O O O Hf Hf O O O O Hf O Hf Hf Hf Hf Hf O O O O Hf O Hf O Hf Hf O O O O Hf O O Hf O Hf Hf Hf O O Hf Hf O Hf Hf O O O O Hf O O O O O O O O O Li O In O O Li In O O In O Li Li O In O", "tags": "1000001001111010101000100000111111001100000110100011111111101111011010001222122122122221111112211121212112121222112111222112211122122121112212211111111111111111", "positions_angstrom": [[4.423, 5.909, 11.92], [4.351, 6.326, 8.854], [2.448, 8.462, 8.006], [2.838, 4.144, 6.165], [7.627, 9.33, 5.308], [5.653, 1.527, 7.755], [5.258, 0.653, 9.004], [7.677, 0.293, 6.002], [6.146, 0.677, 6.436], [8.544, 2.364, 12.273], [7.816, 7.57, 12.406], [3.867, 6.197, 10.417], [1.452, 6.42, 14.148], [7.079, 5.138, 6.108], [8.285, 10.254, 11.762], [1.261, 4.443, 6.415], [2.116, 3.995, 10.284], [0.442, 7.311, 6.356], [4.219, 9.704, 10.841], [1.574, 8.473, 6.622], [0.241, 3.421, 5.614], [9.214, 2.897, 5.93], [10.437, 3.958, 13.216], [8.537, 1.519, 5.271], [8.112, 7.9, 5.938], [5.745, 7.101, 8.696], [7.882, 7.853, 7.559], [10.353, 6.924, 7.807], [10.05, 3.734, 10.482], [0.41, 10.311, 11.307], [0.086, 7.544, 9.315], [9.414, 10.133, 10.627], [7.558, 6.241, 11.545], [0.379, 6.151, 10.121], [7.291, 6.694, 8.548], [4.309, 4.074, 6.844], [2.782, 8.176, 15.317], [8.283, 7.844, 13.916], [3.362, 9.729, 8.353], [4.557, 2.524, 7.156], [8.149, 4.062, 5.546], [8.451, 0.153, 7.42], [8.473, 1.536, 8.288], [9.523, 8.654, 9.882], [3.835, 0.156, 9.561], [7.405, 5.312, 7.7], [1.464, 8.384, 9.281], [3.285, 7.091, 7.92], [7.002, 2.208, 8.358], [9.685, 7.836, 5.503], [2.606, 7.487, 13.826], [9.379, 3.71, 12.012], [7.942, 6.502, 9.988], [6.002, 5.917, 11.734], [8.366, 4.981, 12.059], [1.374, 10.192, 12.589], [4.342, 0.168, 12.148], [9.128, 0.944, 9.654], [2.734, 0.552, 12.366], [4.376, 4.826, 8.278], [3.956, 3.633, 14.166], [3.879, 7.026, 12.962], [4.94, 1.604, 11.726], [0.721, 4.598, 9.735], [0.984, 4.418, 8.035], [2.87, 1.418, 9.798], [4.898, 10.031, 13.496], [9.368, 2.627, 7.528], [9.35, 6.678, 14.327], [7.318, 6.586, 5.373], [1.026, 5.926, 5.778], [5.529, 4.662, 5.918], [0.638, 10.021, 18.429], [3.729, 6.534, 20.906], [6.216, 1.288, 22.665], [3.729, 10.033, 20.908], [6.417, 6.761, 18.59], [6.259, 6.534, 20.708], [1.012, 6.53, 20.73], [5.146, 4.78, 19.022], [6.216, 4.785, 22.663], [3.417, 1.28, 22.726], [5.031, 1.217, 19.057], [8.656, 8.282, 22.729], [0.971, 4.78, 22.686], [6.216, 8.29, 22.658], [8.986, 3.027, 20.914], [9.698, 1.617, 15.31], [0.561, 2.968, 18.354], [3.781, 8.193, 17.191], [4.93, 8.343, 19.026], [1.244, 1.224, 17.219], [8.318, 4.118, 15.339], [6.258, 10.041, 20.704], [2.268, 6.531, 22.309], [7.562, 0.555, 17.563], [10.11, 4.836, 14.999], [3.793, 4.838, 17.485], [10.104, 1.279, 21.209], [0.334, 7.914, 15.25], [7.509, 10.032, 22.293], [5.086, 9.825, 16.742], [1.013, 10.032, 20.728], [2.684, 6.49, 17.809], [7.7, 5.299, 18.472], [2.268, 3.03, 22.309], [8.796, 2.886, 17.945], [10.101, 4.779, 21.211], [10.347, 8.288, 19.105], [7.509, 6.532, 22.296], [2.268, 10.031, 22.31], [8.986, 10.03, 20.912], [5.168, 2.581, 14.332], [10.335, 1.224, 19.185], [6.261, 3.03, 20.706], [7.017, 3.524, 18.754], [10.418, 4.726, 19.093], [7.227, 0.693, 14.974], [7.509, 3.028, 22.295], [3.416, 8.281, 22.725], [4.847, 4.784, 21.19], [1.336, 1.821, 15.309], [6.088, 10.148, 18.579], [1.013, 3.025, 20.727], [3.732, 3.032, 20.91], [8.045, 2.264, 16.216], [5.104, 0.668, 15.097], [2.511, 3.551, 18.159], [4.846, 8.285, 21.187], [4.849, 1.283, 21.189], [6.261, 3.168, 16.973], [0.972, 8.282, 22.686], [8.655, 4.778, 22.727], [10.254, 9.3, 16.642], [10.102, 8.281, 21.211], [9.375, 9.072, 14.12], [0.7, 3.61, 16.178], [2.532, 2.919, 13.778], [0.973, 1.283, 22.686], [8.659, 1.278, 22.728], [3.245, 1.098, 15.624], [8.986, 6.531, 20.917], [3.415, 4.783, 22.724], [7.405, 8.406, 18.121], [2.492, 2.878, 8.762], [7.183, 8.09, 15.045], [8.95, 0.694, 13.546], [5.17, 6.572, 17.022], [1.756, 8.674, 13.018], [7.024, 1.509, 11.422], [2.993, 2.664, 11.598], [0.699, 0.493, 13.797], [2.478, 9.425, 18.028], [0.693, 6.506, 18.52], [0.057, 6.432, 16.491], [6.496, 4.678, 15.73], [3.207, 0.894, 17.589], [4.081, 4.447, 12.623], [8.106, 9.398, 16.383], [3.964, 4.606, 15.444]]}, "structure_after_r2SCAN": {"cell_angstrom": [10.5, 10.5, 28.0], "elements": "Si Si Si O O Si O Si O O O O O Si O Si O Si O O O Si O O Si O O O O O Si Si Si O Si Si O Si O O O O Si O Si O O O O O Si Si O O O Si Si O O O Si O O Si O O O O O O O O Hf O O O Hf O O O O O O O O O O O Hf Hf O O O O Hf O Hf Hf Hf Hf Hf O O O O Hf O Hf O Hf Hf O O O O Hf O O Hf O Hf Hf Hf O O Hf Hf O Hf Hf O O O O Hf O O O O O O O O O Li O In O O Li In O O In O Li Li O In O", "tags": "1000001001111010101000100000111111001100000110100011111111101111011010001222122122122221111112211121212112121222112111222112211122122121112212211111111111111111", "positions_angstrom": [[4.42, 5.962, 11.858], [4.351, 6.326, 8.854], [2.448, 8.462, 8.006], [2.838, 4.144, 6.165], [7.627, 9.33, 5.308], [5.653, 1.527, 7.755], [5.25, 0.659, 9.002], [7.677, 0.293, 6.002], [6.146, 0.677, 6.436], [8.424, 2.492, 12.141], [7.767, 7.675, 12.366], [3.811, 6.224, 10.381], [1.528, 6.222, 13.979], [7.079, 5.138, 6.108], [8.029, 10.371, 11.598], [1.261, 4.443, 6.415], [2.031, 3.964, 10.256], [0.442, 7.311, 6.356], [4.202, 9.699, 10.835], [1.574, 8.473, 6.622], [0.241, 3.421, 5.614], [9.214, 2.897, 5.93], [10.478, 3.998, 13.041], [8.537, 1.519, 5.271], [8.112, 7.9, 5.938], [5.745, 7.101, 8.696], [7.882, 7.853, 7.559], [10.353, 6.924, 7.807], [9.926, 3.818, 10.363], [0.145, 10.458, 11.64], [0.076, 7.578, 9.325], [9.313, 10.193, 10.654], [7.546, 6.335, 11.517], [0.395, 6.194, 10.124], [7.291, 6.694, 8.548], [4.309, 4.074, 6.844], [2.657, 8.198, 15.136], [8.333, 7.984, 13.843], [3.362, 9.729, 8.353], [4.557, 2.524, 7.156], [8.149, 4.062, 5.546], [8.451, 0.153, 7.42], [8.473, 1.536, 8.288], [9.561, 8.718, 9.937], [3.826, 0.16, 9.557], [7.405, 5.312, 7.7], [1.453, 8.416, 9.268], [3.285, 7.091, 7.92], [7.002, 2.208, 8.358], [9.685, 7.836, 5.503], [2.536, 7.4, 13.696], [9.332, 3.806, 11.926], [7.99, 6.565, 9.965], [5.991, 5.988, 11.6], [8.368, 5.106, 12.062], [1.32, 10.117, 12.716], [4.24, 0.174, 12.136], [9.226, 0.968, 9.61], [2.608, 0.499, 12.277], [4.376, 4.826, 8.278], [3.976, 3.711, 14.053], [3.898, 7.093, 12.893], [4.822, 1.603, 11.666], [0.675, 4.638, 9.715], [0.984, 4.418, 8.035], [2.824, 1.4, 9.751], [4.767, 10.144, 13.536], [9.368, 2.627, 7.528], [9.554, 6.958, 14.156], [7.318, 6.586, 5.373], [1.026, 5.926, 5.778], [5.529, 4.662, 5.918], [0.568, 10.23, 18.317], [3.667, 6.787, 20.728], [6.154, 1.541, 22.487], [3.667, 10.287, 20.729], [6.38, 7.036, 18.445], [6.197, 6.788, 20.53], [0.95, 6.783, 20.551], [5.173, 4.998, 18.872], [6.154, 5.039, 22.484], [3.355, 1.534, 22.548], [4.889, 1.483, 18.862], [8.594, 8.535, 22.55], [0.909, 5.034, 22.507], [6.154, 8.544, 22.48], [8.924, 3.28, 20.736], [9.712, 1.81, 15.002], [0.544, 3.219, 18.204], [3.736, 8.309, 17.019], [4.832, 8.562, 18.852], [1.285, 1.382, 17.154], [8.503, 4.436, 15.176], [6.196, 10.294, 20.526], [2.206, 6.785, 22.13], [7.396, 0.864, 17.4], [10.376, 5.092, 14.78], [3.852, 4.994, 17.302], [10.042, 1.532, 21.03], [0.381, 8.342, 15.174], [7.447, 10.286, 22.115], [5.03, 9.942, 16.575], [0.951, 10.286, 20.55], [2.739, 6.586, 17.706], [7.625, 5.576, 18.022], [2.206, 3.283, 22.13], [8.792, 3.122, 17.713], [10.039, 5.032, 21.033], [10.239, 8.514, 18.955], [7.447, 6.785, 22.117], [2.206, 10.285, 22.131], [8.923, 10.283, 20.734], [5.235, 2.721, 14.154], [10.264, 1.486, 19.009], [6.199, 3.284, 20.528], [7.018, 3.787, 18.563], [10.397, 4.982, 18.895], [7.205, 0.87, 14.863], [7.447, 3.282, 22.116], [3.354, 8.535, 22.547], [4.785, 5.037, 21.011], [1.388, 1.913, 15.268], [5.96, 10.406, 18.408], [0.951, 3.279, 20.548], [3.67, 3.286, 20.732], [8.079, 2.613, 15.959], [5.096, 0.884, 15.046], [2.55, 3.707, 18.01], [4.784, 8.538, 21.009], [4.786, 1.537, 21.01], [6.279, 3.468, 16.788], [0.91, 8.536, 22.508], [8.593, 5.032, 22.548], [10.092, 9.563, 16.53], [10.04, 8.535, 21.032], [9.28, 9.33, 13.958], [0.717, 3.748, 16.04], [2.562, 2.922, 13.658], [0.91, 1.536, 22.507], [8.596, 1.531, 22.549], [3.383, 1.561, 15.724], [8.924, 6.784, 20.738], [3.353, 5.036, 22.545], [7.328, 8.703, 18.031], [2.225, 2.781, 8.753], [7.278, 8.102, 15.042], [8.797, 0.833, 13.38], [5.176, 6.76, 16.842], [1.615, 8.527, 12.851], [6.846, 1.589, 11.379], [2.933, 2.671, 11.55], [1.006, 0.123, 14.206], [2.23, 9.297, 17.783], [0.731, 6.784, 18.356], [0.244, 6.753, 16.313], [7.139, 5.462, 16.056], [3.311, 1.864, 17.694], [4.064, 4.499, 12.507], [7.981, 9.665, 16.268], [3.838, 4.711, 15.286]]}, "run_times": ["melt and quench of 2 cells with the learned potential PET-MAD, 64 runs (160 atoms): 4,083 to 8,524 s each on 4 vCPUs (AMD EPYC).", "r²SCAN relaxation, 127 runs (160 atoms): 105 to 904 s each on 16 vCPUs (AMD EPYC, Intel Xeon).", "HSE06 single point, 4 runs (160 atoms): 442 to 1,433 s each on 16 vCPUs (AMD EPYC, Intel Xeon)."]}